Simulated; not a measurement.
{"material": "amorphous SiO₂/largely crystalline HfO₂ with an oxide layer of 75% Sr and 25% Nb", "family": "dipole layers between amorphous silica and largely crystalline hafnia", "design": {"dopant": "Nb", "codopant": "Sr", "share": 75}, "added_cations_1e14_per_cm2": {"Nb": 1.81, "Sr": 5.44}, "method": "Learned potentials made this structure. NEP89 quenched the two films, and PET-MAD relaxed them, and then, with every mass set to 25 u, melted the middle of the stack at 5000 K, held it at 3200 K for 4.5 ps, cooled it to 1400 K in 9 ps and then to 100 K, and relaxed it. r²SCAN at 500 eV (PAW, Γ point, dipole correction) then relaxed it for up to 12 steps, towards 0.12 eV/Å. Atoms tagged 0 stayed where the potentials put them, and those tagged 2 moved as one body. The undoped stacks' and crystalline oxides' values were calculated beforehand in the DFT code, with the same PAW files. A threshold shift is the vacuum step of a blank, which is the same stack with a layer of HfO₂, less this stack's.", "check_against_measurements": "This method missed its check: for six elements, differences between mean shifts were 0.32 V off, where 0.25 was allowed and predicting no change gives 0.44. That supports a large change's direction, and not its size. The other quantities are unchecked. No measured shift was compared for Nb. Measured with Sr alone, in other stacks: the most negative of five caps of unknown dose (Kirsch et al., Applied Physics Letters, 2008), whose shifts were 0.25 to 0.6 V in size (Sivasubramani et al., VLSI Symposium 2007).", "limits": "There is no silicon channel, gate metal or fixed charge, and the layer was put at the interface by hand. The potentials have no explicit long-range electrostatics. PET-MAD's energies favour large dipoles more than r²SCAN's do, so it probably exaggerates differences between layers. The slab's free faces can set its gap. The melt's height is fixed by an assumed volume for each oxide, which the added thickness mostly repeats.", "note": "This is one small glass. Its step scatters from glass to glass by 0.6 to 1.2 V, depending on the layer, so only the mean of many is a prediction. A state's shares are as the DFT code divides it among the atoms, and another division would give other shares.", "zero_of_the_shifts": "The blank only adds HfO₂ to HfO₂, which should shift nothing, yet its vacuum step lies 0.26 ± 0.05 V from that of the stack with no layer, for an unknown cause. So the zero of these shifts is unsure by about that much, and those from the blank were mostly more negative than the measured ones.", "threshold_shift_of_all_cells_V": {"mean": -0.974, "standard_error": 0.083, "cells": 128, "mean_from_the_stack_with_no_layer": -0.709}, "r2SCAN": {"vacuum_step_hafnia_less_silica_eV": -0.873, "slab_gap_eV": 3.633, "highest_filled_state_shares": {"O": 0.95, "Si": 0.01, "Hf": 0.04, "Nb": 0.0, "Sr": 0.0}, "lowest_empty_state_shares": {"O": 0.32, "Si": 0.0, "Hf": 0.05, "Nb": 0.62, "Sr": 0.01}, "threshold_shift_V": -0.772, "largest_force_left_eV_per_angstrom": 0.173, "dopants": {"Nb": {"effective_coordination_number": 4.8, "oxygen_bond_angstrom": 1.951, "share_of_its_oxygens_on_Si": 0.27, "share_of_its_oxygens_on_Hf": 0.45}, "Sr": {"effective_coordination_number": 4.54, "oxygen_bond_angstrom": 2.5, "share_of_its_oxygens_on_Si": 0.55, "share_of_its_oxygens_on_Hf": 0.41}}, "Si_O_Si_bridges": 43, "oxygens_on_one_Si": 10, "O_O_bonds": 0}, "structure_from_the_learned_potentials": {"cell_angstrom": [10.5, 10.5, 29.0], "elements": "O Si Si O O Si Si O O Si O O Si O O O O O Si O O O O O O O O O Si O O Si O O O Si Si O O O Si O O O Si O O Si O O Si Si Si O Si O O O O Si O O Si Si Si O Si Si O O O O O O Hf O Hf Hf O O O O Hf Hf O Hf O O O O O O Hf Hf O O Hf Hf O O Hf O O Hf Hf O O O O Hf Hf O O Hf O O Hf O O O O O Hf O O Hf O Hf O Hf O O O O Hf O O O Hf O O O O Hf O O O O Nb Sr O Sr Sr Sr O O Nb O Sr O O O Sr", "tags": "0111010000010110100011110101010100000000111101111010001110010101110110011122112221212211122212112211221222211112112111221212121112222212112211211111111111111111111", "positions_angstrom": [[0.079, 10.281, 7.546], [7.706, 5.965, 15.737], [7.25, 5.659, 10.764], [1.005, 3.282, 9.604], [1.404, 2.57, 7.343], [6.52, 3.23, 9.006], [5.028, 10.358, 6.911], [2.867, 2.865, 5.232], [10.083, 4.404, 7.566], [9.795, 4.608, 5.955], [2.537, 8.238, 8.315], [8.346, 3.074, 13.842], [1.362, 2.436, 5.721], [1.566, 0.873, 11.048], [5.021, 2.948, 9.723], [9.0, 10.304, 5.387], [8.039, 7.004, 10.317], [5.268, 10.115, 8.49], [1.043, 3.939, 8.142], [8.203, 4.44, 5.604], [8.727, 9.168, 9.066], [5.889, 6.18, 11.467], [10.304, 4.796, 13.303], [0.699, 8.905, 10.059], [4.459, 1.349, 6.607], [10.438, 2.723, 11.783], [0.972, 0.906, 5.331], [4.546, 8.352, 10.54], [0.024, 10.211, 5.909], [1.946, 4.468, 11.667], [4.045, 9.175, 6.378], [5.601, 1.906, 10.875], [6.815, 3.069, 7.387], [0.403, 8.743, 5.388], [2.076, 5.134, 7.748], [9.358, 0.05, 8.599], [3.682, 5.298, 7.97], [0.218, 3.483, 5.194], [10.279, 6.094, 5.505], [7.656, 1.917, 5.268], [4.762, 7.311, 11.817], [10.301, 0.078, 13.329], [8.116, 4.739, 11.764], [5.851, 2.001, 12.439], [0.621, 7.326, 6.128], [3.715, 5.359, 9.607], [4.766, 0.474, 10.788], [5.352, 9.657, 10.033], [6.833, 9.438, 10.683], [2.228, 7.192, 5.917], [0.55, 1.986, 10.462], [4.264, 2.882, 6.079], [7.805, 0.562, 6.133], [8.265, 0.832, 7.678], [8.669, 4.545, 13.301], [7.108, 2.017, 10.04], [6.982, 4.725, 9.443], [6.435, 10.212, 6.128], [4.238, 3.925, 7.336], [2.569, 5.658, 10.764], [4.31, 6.599, 7.216], [1.376, 6.45, 10.0], [3.308, 7.849, 6.926], [0.91, 3.739, 12.706], [1.147, 7.769, 9.029], [9.824, 1.084, 9.806], [7.058, 3.302, 5.816], [8.243, 8.594, 10.499], [3.359, 6.476, 11.925], [5.545, 3.432, 5.199], [0.199, 7.421, 7.712], [8.017, 5.772, 14.135], [9.713, 7.434, 20.121], [2.006, 5.737, 18.076], [4.194, 3.897, 22.28], [0.312, 3.9, 23.754], [5.881, 9.153, 19.683], [5.518, 8.603, 16.37], [5.61, 5.652, 21.797], [3.08, 5.647, 21.992], [2.754, 0.396, 23.803], [1.688, 7.442, 19.877], [6.858, 2.146, 23.38], [0.626, 5.645, 19.66], [8.331, 5.647, 21.992], [6.859, 9.146, 23.381], [1.748, 0.407, 20.043], [4.466, 0.412, 20.158], [5.453, 10.209, 15.312], [8.003, 7.396, 23.804], [5.563, 3.9, 23.752], [5.607, 2.15, 21.795], [8.354, 4.003, 18.411], [1.609, 9.145, 23.382], [8.505, 0.466, 16.243], [9.754, 3.868, 20.138], [1.608, 5.646, 23.383], [4.195, 7.397, 22.281], [9.66, 9.185, 18.123], [4.479, 5.572, 18.191], [1.608, 2.146, 23.38], [0.313, 0.4, 23.754], [6.977, 0.364, 19.657], [9.446, 3.897, 22.28], [9.445, 7.399, 22.281], [0.312, 7.402, 23.756], [0.358, 2.151, 21.797], [3.718, 7.65, 16.368], [9.718, 0.459, 20.038], [8.456, 7.385, 18.46], [5.838, 5.679, 19.733], [3.081, 9.146, 21.992], [4.533, 9.325, 18.118], [0.551, 2.14, 19.637], [8.004, 0.396, 23.803], [4.478, 3.915, 20.121], [8.489, 0.552, 18.212], [6.984, 3.895, 19.927], [2.753, 7.394, 23.805], [3.08, 2.149, 21.991], [9.698, 2.296, 18.078], [8.33, 9.148, 21.992], [3.127, 7.436, 18.363], [2.754, 3.896, 23.806], [1.793, 3.844, 19.612], [9.444, 0.398, 22.279], [1.81, 1.862, 17.924], [5.824, 2.179, 19.648], [7.149, 2.248, 18.001], [4.194, 0.398, 22.279], [5.562, 0.401, 23.753], [0.36, 5.652, 21.798], [8.331, 2.148, 21.99], [5.562, 7.4, 23.756], [0.556, 9.169, 19.661], [0.359, 9.15, 21.796], [9.737, 5.615, 18.248], [4.352, 2.205, 18.226], [6.859, 5.646, 23.382], [5.609, 9.15, 21.797], [4.431, 7.433, 20.031], [7.004, 7.49, 20.012], [8.004, 3.896, 23.805], [3.109, 0.436, 18.587], [6.197, 6.649, 15.76], [4.952, 8.004, 13.229], [1.681, 3.017, 13.874], [9.169, 9.057, 11.716], [3.284, 4.031, 18.268], [4.142, 10.288, 13.265], [3.111, 3.962, 16.449], [8.365, 1.3, 12.234], [6.852, 2.084, 15.546], [9.806, 9.186, 15.489], [1.986, 9.03, 12.804], [8.677, 7.153, 16.32], [0.671, 9.785, 11.884], [1.98, 9.229, 18.1], [4.016, 5.887, 14.849], [7.211, 5.764, 18.282], [7.969, 4.437, 16.34], [6.996, 8.846, 17.834], [0.756, 3.033, 16.012]]}, "structure_after_r2SCAN": {"cell_angstrom": [10.5, 10.5, 29.0], "elements": "O Si Si O O Si Si O O Si O O Si O O O O O Si O O O O O O O O O Si O O Si O O O Si Si O O O Si O O O Si O O Si O O Si Si Si O Si O O O O Si O O Si Si Si O Si Si O O O O O O Hf O Hf Hf O O O O Hf Hf O Hf O O O O O O Hf Hf O O Hf Hf O O Hf O O Hf Hf O O O O Hf Hf O O Hf O O Hf O O O O O Hf O O Hf O Hf O Hf O O O O Hf O O O Hf O O O O Hf O O O O Nb Sr O Sr Sr Sr O O Nb O Sr O O O Sr", "tags": "0111010000010110100011110101010100000000111101111010001110010101110110011122112221212211122212112211221222211112112111221212121112222212112211211111111111111111111", "positions_angstrom": [[0.079, 10.281, 7.546], [7.557, 6.886, 15.314], [7.008, 5.794, 10.655], [1.049, 3.266, 9.594], [1.404, 2.57, 7.343], [6.358, 3.278, 8.945], [5.028, 10.358, 6.911], [2.867, 2.865, 5.232], [10.083, 4.404, 7.566], [9.795, 4.608, 5.955], [2.537, 8.238, 8.315], [8.194, 3.726, 13.854], [1.362, 2.436, 5.721], [1.469, 0.941, 11.172], [4.84, 2.884, 9.541], [9.0, 10.304, 5.387], [7.717, 7.076, 9.996], [5.268, 10.115, 8.49], [1.043, 3.939, 8.142], [8.203, 4.44, 5.604], [8.711, 9.185, 9.052], [5.775, 6.365, 11.551], [10.254, 5.136, 13.115], [0.724, 9.032, 9.978], [4.459, 1.349, 6.607], [10.309, 2.94, 11.664], [0.972, 0.906, 5.331], [4.536, 8.393, 10.325], [0.024, 10.211, 5.909], [1.943, 4.55, 11.653], [4.045, 9.175, 6.378], [5.439, 2.035, 10.812], [6.815, 3.069, 7.387], [0.403, 8.743, 5.388], [2.076, 5.134, 7.748], [9.358, 0.05, 8.599], [3.682, 5.298, 7.97], [0.218, 3.483, 5.194], [10.279, 6.094, 5.505], [7.656, 1.917, 5.268], [4.635, 7.538, 11.719], [9.79, 0.338, 12.924], [8.03, 4.983, 11.606], [5.563, 2.417, 12.337], [0.621, 7.326, 6.128], [3.689, 5.405, 9.612], [4.771, 0.524, 10.816], [5.375, 9.727, 10.032], [6.841, 9.523, 10.705], [2.228, 7.192, 5.917], [0.497, 2.029, 10.486], [4.264, 2.882, 6.079], [7.805, 0.562, 6.133], [8.265, 0.832, 7.678], [8.588, 5.108, 13.15], [6.986, 2.168, 10.05], [6.644, 4.805, 9.405], [6.435, 10.212, 6.128], [4.238, 3.925, 7.336], [2.529, 5.749, 10.74], [4.31, 6.599, 7.216], [1.316, 6.51, 9.983], [3.308, 7.849, 6.926], [0.775, 3.926, 12.609], [1.131, 7.828, 9.012], [9.801, 1.091, 9.811], [7.058, 3.302, 5.816], [8.153, 8.564, 10.429], [3.251, 6.67, 11.867], [5.545, 3.432, 5.199], [0.199, 7.421, 7.712], [8.041, 6.509, 13.764], [9.423, 8.459, 19.73], [1.708, 6.796, 17.696], [3.888, 4.943, 21.869], [0.006, 4.946, 23.344], [5.577, 10.165, 19.276], [5.313, 9.454, 15.982], [5.304, 6.698, 21.386], [2.774, 6.693, 21.581], [2.448, 1.442, 23.392], [1.404, 8.508, 19.483], [6.552, 3.192, 22.97], [0.33, 6.704, 19.271], [8.025, 6.694, 21.582], [6.553, 10.192, 22.97], [1.457, 1.427, 19.641], [4.158, 1.452, 19.736], [5.211, 10.995, 14.871], [7.697, 8.442, 23.393], [5.257, 4.946, 23.342], [5.301, 3.196, 21.384], [8.051, 5.009, 18.046], [1.303, 10.191, 22.971], [8.224, 1.38, 15.876], [9.448, 4.901, 19.737], [1.302, 6.692, 22.972], [3.889, 8.443, 21.871], [9.352, 10.182, 17.772], [4.181, 6.539, 17.731], [1.302, 3.192, 22.97], [0.007, 1.446, 23.343], [6.67, 1.37, 19.256], [9.14, 4.943, 21.87], [9.139, 8.445, 21.87], [0.006, 8.448, 23.346], [0.052, 3.197, 21.386], [3.475, 8.627, 15.971], [9.42, 1.493, 19.639], [8.156, 8.377, 18.088], [5.514, 6.686, 19.312], [2.775, 10.192, 21.582], [4.248, 10.333, 17.695], [0.25, 3.168, 19.255], [7.698, 1.442, 23.392], [4.144, 4.935, 19.698], [8.188, 1.555, 17.836], [6.652, 4.907, 19.531], [2.447, 8.44, 23.394], [2.774, 3.195, 21.58], [9.389, 3.301, 17.706], [8.024, 10.194, 21.582], [2.825, 8.489, 17.963], [2.448, 4.942, 23.395], [1.475, 4.894, 19.228], [9.138, 1.444, 21.868], [1.51, 2.92, 17.579], [5.51, 3.192, 19.232], [6.842, 3.243, 17.604], [3.888, 1.444, 21.869], [5.256, 1.447, 23.342], [0.054, 6.698, 21.387], [8.025, 3.194, 21.58], [5.256, 8.446, 23.345], [0.264, 10.206, 19.27], [0.053, 10.196, 21.386], [9.443, 6.643, 17.876], [4.063, 3.22, 17.778], [6.553, 6.692, 22.971], [5.303, 10.196, 21.387], [4.128, 8.446, 19.602], [6.702, 8.503, 19.622], [7.698, 4.942, 23.394], [2.808, 1.461, 18.176], [6.036, 7.525, 15.298], [4.665, 8.479, 12.989], [1.343, 3.124, 13.836], [9.204, 8.639, 11.625], [2.93, 5.027, 17.874], [3.613, 10.734, 13.072], [2.67, 4.942, 16.068], [8.145, 1.943, 12.27], [6.375, 2.794, 15.209], [9.724, 10.082, 15.288], [1.512, 9.18, 13.016], [8.45, 8.121, 15.917], [0.356, 9.798, 11.817], [1.664, 10.266, 17.652], [3.725, 6.715, 14.663], [6.902, 6.768, 17.887], [7.817, 5.413, 16.009], [6.715, 9.829, 17.444], [0.243, 4.01, 15.706]]}, "run_times": ["melt and quench of 2 cells with the learned potential PET-MAD, 64 runs (163 atoms): 3,030 to 8,620 s each on 4 vCPUs (AMD EPYC, Intel Xeon).", "r²SCAN relaxation, 128 runs (163 atoms): 146 to 1,236 s each on 16 vCPUs (AMD EPYC, Intel Xeon).", "HSE06 single point, 4 runs (163 atoms): 432 to 804 s each on 16 vCPUs (AMD EPYC)."]}